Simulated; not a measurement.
{"formula": "RbKCdF4", "space_group": "I4mm", "property": "refractive index and optical absorption", "method": {"name": "r²SCAN by independent particles, moved to HSE06's gap, without excitons, local fields, phonons or spin–orbit coupling", "program": "dft", "known_error": "In our tests on 54 crystals with direct gaps over 1.2 eV, it missed the refractive index measured below the gap by 3% on average, while Abbe numbers were about a quarter too high, and absorption near the edge was often only half the measured."}, "notes": ["The onsets rest on HSE06's gap, which is too narrow in such halides, and leave out excitons, which lower a real edge and so take back part of that error. In our tests on five, that gap lay from 1.5 eV under the measured edge of absorption to 0.3 above it.", "The remaining notes are on the crystal's structure and ground state.", "The gap of a halide in r²SCAN is typically 25 to 35% too narrow, by our tests."], "values": {"refractive_index_at_long_wavelengths": 1.45, "electronic_permittivity": 2.09, "refractive_index_at_589_nm": 1.45, "refractive_index_at_589_nm_by_polarisation": {"across c": 1.45, "along c": 1.46}, "birefringence_at_long_wavelengths": 0.004, "birefringence_at_589_nm": 0.004, "abbe_number": 80, "onset_of_direct_absorption_at_1_per_μm_eV": 7.08, "onset_above_band_gap_eV": 1.21, "onset_of_direct_absorption_at_10_per_μm_eV": 7.56, "direct_absorption_at_589_nm_per_μm": 0, "efficiency_of_an_ideal_solar_cell_0.5_μm_thick_by_direct_absorption_percent": 0.0}, "structure": {"cell": {"a": 4.391, "c": 13.595}, "sites": [["Rb", "2a", 0, 0, 0], ["K", "2a", 0, 0, 0.2884], ["Cd", "2a", 0, 0, 0.6442], ["F", "2a", 0, 0, 0.4811], ["F", "2a", 0, 0, 0.8057], ["F", "4b", 0, 0.5, 0.1489]], "relaxed_in": "r²SCAN", "starting_structure": "a calculated one from the Alexandria database"}, "ground_state": {"method": "r²SCAN", "program": "dft", "energy_above_hull_meV_per_atom": 20, "magnetic_order": "none"}, "notes_on_the_results": {"notes": ["Every transition is moved up by 1.36 eV, which makes the least direct gap 6.99 eV, as in HSE06. The band gap in HSE06 is 5.87 eV, and without phonons nothing is absorbed between the two.", "The transition across r²SCAN's least direct gap, at Γ, is weak: its Kane energy 2|p|²/m is 0.45 eV, as a mean over polarisations (0.68 across c and 0.00 along c). That is summed over the 2 transitions within about 0.03 eV of the lowest. The first transition at that point whose mean Kane energy is 1 eV or more lies 0.10 eV higher.", "The polarisations' onsets lie close together: their spread, from where one reaches 1 per μm to where all do, is 0.06 eV.", "Up to 14 eV, the mean ε₂, smoothed by 0.1 eV, has peaks of 1.1 at 9.5 eV, 1.2 at 11.6 eV and 1.1 at 12.2 eV."]}, "run_times": {"this_property": ["HSE06 single point with band energies (7 atoms, 75 k-points, bands at 3 k-points): 8 s on 16 vCPUs (AMD EPYC).", "r²SCAN single point with independent-particle optics (7 atoms, 147 k-points, 62 bands, k·p interpolation between the k-points): 20 s on 4 vCPUs (AMD EPYC).", "r²SCAN single point with independent-particle optics (7 atoms, 147 k-points, 1 k-point for the optics, 18 empty bands): 13 s on 4 vCPUs (Intel Xeon).", "Together these used 4.3 vCPU-minutes."]}}